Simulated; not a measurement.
{"formula": "Ba3(BO3)2", "space_group": "Pnnm", "property": "elastic stiffness", "method": {"name": "r²SCAN, from the stresses under strains of about 1% with the atoms relaxed, at 0 K", "program": "dft", "known_error": "In our tests of r²SCAN on semiconductors and insulators without moments, the bulk modulus was typically 6% from the measured one (167 crystals), and the shear modulus 4%, mostly too high (57)."}, "notes": ["The constants are the independent ones, in Voigt's notation, with x along a and y in the plane of a and b.", "The first three moduli are a polycrystal's, as Hill's means of Reuss's and Voigt's bounds, and they give the sound speeds and the Debye temperature. The hydrostatic bulk modulus is a single crystal's, in the limit of zero pressure. The minimum conductivity is Cahill's estimate of what vibrations alone would carry in the same solid fully disordered, at high temperature, and isn't the crystal's.", "An elastically stable crystal can still have unstable vibrations.", "The remaining notes are on the crystal's structure and ground state.", "The gap in r²SCAN is typically 20 to 30% too narrow, by our tests."], "caution": "Some of these results are doubtful; see the notes after them.", "values": {"bulk_modulus_GPa": 69.4, "shear_modulus_GPa": 18.7, "young_modulus_GPa": 51.5, "poisson_ratio": 0.38, "elastically_stable": true, "elastic_constants_GPa": {"C11": 96.5, "C12": 51.2, "C13": 66.5, "C22": 110, "C23": 39.8, "C33": 104, "C44": 5.6, "C55": 27.2, "C66": 30.0}, "density_g_per_cm3": 4.68, "hydrostatic_bulk_modulus_GPa": 69.3, "bulk_modulus_bounds_GPa": [69.3, 69.5], "shear_modulus_bounds_GPa": [14.7, 22.8], "universal_anisotropy_index": 2.7, "bulk_over_shear_modulus": 3.71, "young_moduli_along_x_y_z_GPa": [47.0, 82.3, 58.1], "linear_compressibilities_along_x_y_z_per_TPa": [4.11, 5.41, 4.91], "longitudinal_sound_speed_km_per_s": 4.49, "transverse_sound_speed_km_per_s": 2.0, "mean_sound_speed_km_per_s": 2.26, "debye_temperature_K": 261, "minimum_lattice_thermal_conductivity_W_per_m_K": 0.71}, "structure": {"cell": {"a": 5.157, "b": 7.095, "c": 10.273}, "sites": [["Ba", "2a", 0, 0, 0], ["Ba", "4f", 0, 0.5, 0.1887], ["B", "4g", 0.4762, 0.2661, 0], ["O", "4g", 0.2648, 0.6849, 0], ["O", "8h", 0.1534, 0.7327, 0.3831]], "relaxed_in": "r²SCAN", "starting_structure": "a calculated one from the Materials Project"}, "ground_state": {"method": "r²SCAN", "program": "dft", "energy_above_hull_meV_per_atom": 71, "magnetic_order": "none"}, "notes_on_the_results": {"notes": ["The crystal is so anisotropic that its polycrystal's shear modulus, and what follows from that, is only a rough guide.", "The remaining notes are on the crystal's structure and ground state.", "The crystal lies 71 meV per atom above another structure of this formula, one from our own calculations in space group C2/c."]}, "run_times": {"this_property": ["r²SCAN relaxation in a fixed cell for the elastic constants, 7 runs (22 atoms, 48 k-points): from 17 s (2 steps) to 32 s (5 steps) on 16 vCPUs (Intel Xeon), summing to 2.7 min."]}}